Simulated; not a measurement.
{"material": "amorphous C₄₆H₃₂Si₂₂ at 2.333 g/cm³", "nominal_atomic_percent": {"C": 46.0, "H": 32.0, "Si": 22.0}, "how_its_cells_were_made": "Learned potentials (NEPs) cooled 6 melts of about 130 atoms (starting temperature 3700 to 4000 K) at 8.1 to 8.8 K/ps, at the stated density. Of several coolings of each, the amorphous one of lowest energy was annealed by the learned potential PET-MAD. The amorphous ones were 6 from the NEP fitted to PBEsol. VASP, in r²SCAN+rVV10 without spin, then relaxed each glass's atoms at 0 K. Springs hindered gas molecules from forming while it was hot. The density is an input. So fast a quench leaves far more dangling bonds than a real film has, and the composition may really crystallise or unmix.", "cell": "Number 5 of 6. One cell's values scatter about the glass's.", "atoms_in_the_cell": {"C": 58, "H": 40, "Si": 28}, "structure": {"method": "A learned potential's quench, last relaxed in r²SCAN+rVV10 by our DFT code.", "cubic_cell_side_angstrom": 10.273, "positions_angstrom": {"C": [[1.5, 2.62, 7.01], [6.51, 4.77, 6.41], [6.02, 0.87, 4.14], [4.67, 6.39, 5.93], [0.61, 1.13, 1.78], [7.55, 5.98, 6.11], [9.98, 5.15, 4.09], [2.28, 1.62, 6.32], [4.71, 5.31, 10.0], [0.95, 1.73, 8.41], [1.47, 2.52, 3.69], [9.19, 0.02, 8.45], [9.93, 6.84, 8.2], [3.09, 1.73, 2.07], [6.12, 2.55, 8.27], [3.73, 1.63, 6.07], [2.28, 4.8, 5.19], [9.58, 1.69, 5.93], [8.02, 4.7, 8.93], [0.12, 2.98, 6.21], [6.78, 1.31, 8.83], [5.17, 5.45, 7.04], [0.6, 1.44, 3.27], [5.73, 9.06, 0.76], [4.13, 4.36, 7.51], [3.95, 7.95, 8.41], [8.82, 9.98, 3.69], [6.49, 8.22, 3.67], [0.28, 0.36, 7.9], [2.44, 0.04, 0.3], [9.65, 8.62, 1.01], [6.76, 7.33, 9.05], [10.18, 2.5, 9.26], [3.73, 2.59, 9.93], [0.14, 0.43, 6.39], [9.6, 4.06, 6.86], [7.9, 6.3, 1.48], [6.97, 9.38, 6.29], [8.04, 0.86, 0.96], [7.45, 5.62, 2.83], [2.07, 0.61, 1.65], [5.08, 6.02, 1.08], [5.09, 5.98, 4.53], [1.86, 5.44, 8.41], [0.79, 6.29, 0.26], [8.08, 1.88, 6.41], [9.19, 3.72, 1.39], [0.38, 6.08, 3.02], [0.01, 7.01, 6.69], [0.54, 5.75, 9.06], [2.01, 3.75, 0.8], [8.07, 2.65, 3.58], [2.73, 2.58, 3.25], [5.87, 3.77, 5.37], [3.22, 2.88, 1.07], [6.44, 3.52, 1.05], [1.59, 0.39, 5.94], [5.1, 4.47, 4.15]], "H": [[6.68, 8.37, 8.71], [3.31, 8.05, 9.29], [9.14, 9.3, 8.89], [2.08, 9.82, 6.46], [2.45, 6.35, 8.25], [5.92, 1.1, 3.07], [9.91, 9.79, 6.07], [1.09, 7.05, 6.51], [5.88, 9.33, 6.4], [1.75, 9.52, 0.0], [3.85, 1.93, 5.02], [5.36, 9.28, 1.76], [0.95, 6.89, 3.52], [0.96, 9.81, 8.14], [8.82, 8.53, 0.29], [3.59, 6.54, 6.02], [6.92, 8.22, 2.68], [0.97, 0.51, 3.69], [4.53, 8.88, 8.31], [9.55, 9.28, 4.12], [3.42, 9.84, 0.39], [4.09, 0.6, 6.12], [4.08, 1.26, 2.16], [3.34, 0.51, 8.14], [5.4, 8.27, 3.58], [1.79, 0.16, 4.89], [9.87, 7.97, 6.36], [2.18, 10.07, 2.39], [3.29, 7.9, 7.54], [3.97, 3.53, 1.55], [7.33, 8.38, 6.53], [5.09, 7.4, 6.09], [4.22, 6.56, 1.49], [2.05, 5.86, 5.06], [4.85, 8.85, 0.15], [5.05, 0.53, 4.49], [4.5, 6.54, 3.8], [1.32, 7.24, 0.1], [0.24, 8.81, 0.38], [10.08, 7.79, 8.71]], "Si": [[6.51, 7.26, 0.64], [7.61, 3.53, 7.44], [9.33, 10.19, 1.87], [6.9, 2.33, 4.92], [7.15, 9.7, 4.44], [1.71, 5.3, 1.76], [9.37, 5.59, 5.83], [0.83, 3.85, 4.74], [3.33, 4.29, 3.73], [8.02, 6.37, 8.11], [7.89, 4.67, 0.44], [3.12, 4.45, 9.45], [4.91, 2.88, 6.86], [7.78, 2.49, 1.75], [5.86, 4.76, 2.34], [6.47, 0.38, 0.14], [6.86, 6.55, 4.38], [2.67, 1.28, 9.21], [8.64, 1.4, 9.52], [7.67, 0.41, 7.4], [2.4, 4.37, 6.98], [5.14, 6.46, 8.6], [5.38, 3.46, 9.76], [9.78, 4.25, 8.67], [8.72, 4.31, 3.13], [9.72, 6.82, 1.5], [9.3, 1.43, 4.14], [0.4, 2.81, 0.78]]}}, "density": {"method": "It's an input.", "g_per_cm3": 2.33}, "pressure": {"method": "The static pressure at that density, in r²SCAN+rVV10 by our DFT code.", "known_error": "It was within 1.5 GPa of VASP's in 19 films. It depends on the quench, and isn't a prediction of a deposited film's stress.", "gpa": 5.0}, "thermal_conductivity": {"method": "Calculated by the harmonic theory of Allen and Feldman, in r²SCAN+rVV10 without spin, by our plane-wave PAW DFT code. That relaxed the cell's atoms again at its volume, to 0.003 eV/Å, and found its force constants by perturbation theory, at 500 eV and the k-point (¼, ¼, ¼). They were interpolated to 4×4×4 wavevectors. The long-ranged forces of the Born charges are left out in this cell, where the filled and empty levels at that k-point, which may be a defect's, lie within 0.5 eV, and the levels there are smeared by 0.05 eV. A mode's diffusivity sums its couplings to the others by the heat flux, and we gave that sum's delta function a Gaussian's standard deviation of 2 meV, which is four spacings of the lower half of the modes. The modes have Bose–Einstein statistics, and the structure is frozen at every temperature. Anharmonicity, the long free paths of sound waves, any electrons' heat and a film's interfaces are left out.", "known_error": "It failed its check, and can read far too low. For 17 films of silicon nitride, silicon and carbon at room temperature, it gave a median 0.7 of the measured value, and 0.4 to 1.0 for eight in ten. It told them apart no better than one constant does. Hydrogenated silicon came out at a third of the measured value, and a bulk diamond-like carbon at under a tenth. Three carbon films read 0.8 to 1.5 at room temperature, and 0.4 to 0.9 at 100 K.", "cautions": ["Some of these results are doubtful; see the notes after them."], "at_300_k_w_per_m_k": 0.875, "along_x_y_and_z_at_300_k_w_per_m_k": [0.854, 0.549, 1.22], "by_temperature_w_per_m_k": {"100 K": 0.363, "150 K": 0.555, "200 K": 0.697, "250 K": 0.799, "300 K": 0.875, "400 K": 0.973, "500 K": 1.03, "600 K": 1.07}, "notes_on_the_results": {"cautions": ["In this cell, halving or doubling the Gaussian changes the value at 300 K by 10%.", "In this cell, halving or doubling the Gaussian changes the value at 100 K by 24%."]}}, "run_times": ["r²SCAN+rVV10 relaxation, perturbation theory and Allen–Feldman sums in our DFT code (126 atoms): 578 s on 16 vCPUs (AMD EPYC)."]}